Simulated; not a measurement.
{"formula": "Na3U2PuN6", "space_group": "C2/m", "property": "refractive index and optical absorption", "method": {"name": "r²SCAN by independent particles, moved to HSE06's gap, without excitons, local fields, phonons or spin–orbit coupling", "program": "dft", "known_error": "We have no test on magnets, and in our tests on 54 other crystals with direct gaps over 1.2 eV, it missed the refractive index measured below the gap by 3% on average."}, "notes": ["Spin–orbit coupling, which is left out, splits a partly filled f shell, and may change the gap and this spectrum markedly.", "The onsets share the error of HSE06's gap. We have no test on such magnets, and in our tests on four magnetic dioxides of actinides HSE06 missed the measured gap by 0.3 eV on average.", "The remaining notes are on the crystal's structure and ground state.", "A partly filled 5f shell has several states in r²SCAN, and a calculation can end in one that is up to 0.1 eV per atom above the lowest, with another gap and another ranking of the magnetic orders. In our tests against measurement, r²SCAN bound U₂N₃ too strongly, by 0.12 to 0.15 eV per atom, though it had UN's formation energy right.", "The ground state's moments on uranium and plutonium are the spins alone, without the orbital moments that spin–orbit coupling brings. The real moments on uranium and plutonium, and their order, may be quite different, or they may vanish.", "r²SCAN puts the filled 5f levels of uranium and plutonium too high and the empty ones too low, so the real gap may be much wider than r²SCAN's.", "r²SCAN can choose the wrong magnetic order, or give one to a crystal that really has none."], "caution": "The crystal's structure or ground state is in some doubt; see the notes after the results.", "structure": {"cell": {"a": 15.107, "b": 3.516, "c": 6.918, "beta": 102.25}, "sites": [["Na", "2a", 0, 0, 0], ["Na", "4i", 0.3321, 0, 0.6653], ["U", "4i", 0.3335, 0, 0.1687], ["Pu", "2c", 0, 0, 0.5], ["N", "4i", 0.1579, 0, 0.6285], ["N", "4i", 0.183, 0, 0.0459], ["N", "4i", 0.4792, 0, 0.2738]], "relaxed_in": "r²SCAN", "starting_structure": "a calculated one from the Alexandria database"}, "values": {"refractive_index_at_long_wavelengths": 2.6, "electronic_permittivity": 6.75, "refractive_index_at_589_nm": 3.14, "refractive_index_at_589_nm_by_polarisation": {"at 37° from c": 2.3, "at 49° from a": 3.35, "along b": 3.63}, "birefringence_at_long_wavelengths": 0.667, "birefringence_at_589_nm": 1.33, "abbe_number": null, "onset_of_direct_absorption_at_1_per_μm_eV": 2.04, "onset_above_band_gap_eV": 0.0, "onset_of_direct_absorption_at_10_per_μm_eV": 2.08, "direct_absorption_at_589_nm_per_μm": 14, "efficiency_of_an_ideal_solar_cell_0.5_μm_thick_by_direct_absorption_percent": 21.3}, "ground_state": {"method": "r²SCAN", "program": "dft", "energy_above_hull_meV_per_atom": 0, "magnetic_order": "ferromagnetic"}, "notes_on_the_results": {"notes": ["Every transition is moved up by 1.67 eV, which makes the least direct gap 2.04 eV, as in HSE06. That is also its band gap.", "The transition across r²SCAN's least direct gap is forbidden or nearly so: its Kane energy 2|p|²/m is under 0.01 eV. The first transition at that point whose mean Kane energy is 1 eV or more lies 2.91 eV higher. But absorption is strong just above that gap, so the transition across the least direct gap doesn't describe the edge.", "Up to 9 eV, the mean ε₂, smoothed by 0.1 eV, has peaks of 3.0 at 2.2 eV, 3.5 at 3.2 eV and 7.0 at 5.0 eV.", "Light of 589 nm lies above the direct gap, so the index there is the real part of a complex one, which we haven't tested and which can change fast with the wavelength. The mean index doesn't rise from 656 nm to 486, where it is 2.94 and 2.87, so it has no Abbe number.", "Sunlight (AM1.5G) offers 13.6 mA/cm² above the band gap of 2.04 eV, of which a film 500 nm thick on a mirror, with no reflection at its front, absorbs 13.3. With only the radiative loss of a perfect absorber with that gap, a film's efficiency would be 21.3%. That is as uncertain as the absorption near the edge.", "The shift exceeds the gap that it corrects, so the strength of the absorption near the edge is uncertain. Where that absorption is strong, the index is uncertain too, even at long wavelengths. In a magnet one shift for all transitions is crude, and those within an ion's own shell, which colour many such crystals, are missing. Its magnetic order, with its orbitals, has less symmetry than the given structure, and so adds to any difference between polarisations. Domains, or warmth, would average that part out. With uranium and Pu, spin–orbit coupling could lower the edge by anything from almost nothing to about 1.2 eV, and no value from this spectrum is corrected for that. If p, d or f levels of uranium and Pu form a band edge, spin–orbit coupling mixes them, which can brighten a weak or forbidden transition, though not one that parity forbids. r²SCAN misplaces the f levels of uranium and Pu, so the transitions from or to them are unreliable.", "The remaining notes are on the crystal's structure and ground state.", "A distortion to a lower symmetry shifts atoms by up to 0.05 Å, which is averaged out in the structure that is given."]}, "run_times": {"this_property": ["HSE06 single point with band energies, 2 runs (24 atoms, 18 k-points, bands at 8 k-points, spin-polarised): 28 to 55 min each on 16 vCPUs (Intel Xeon).", "PBEsol+U single point, with its SCF unconverged (24 atoms, 8 k-points, spin-polarised): 2.5 min on 4 vCPUs (Intel Xeon).", "PBEsol+U single point, 2 runs (24 atoms, 8 k-points, spin-polarised): 41 s to 8.8 min each on 4 vCPUs (Intel Xeon).", "PBEsol+U search for the lowest filling of the orbitals (24 atoms, 8 k-points, spin-polarised, light settings): 6.2 min on 4 vCPUs (Intel Xeon).", "r²SCAN single point with independent-particle optics, with its SCF unconverged, 4 runs (24 atoms, 120 k-points, spin-polarised): from 6.6 min (1 k-point for the optics, 100 empty bands) to 21 min (148 empty bands) on 16 vCPUs (Intel Xeon), summing to 53 min.", "r²SCAN single point with independent-particle optics, 2 runs (24 atoms, 120 k-points, spin-polarised): 9.6 min (1 k-point for the optics, 100 empty bands) and 31 min (148 empty bands, k·p interpolation between the k-points) on 32 vCPUs (Intel Xeon).", "Together these used 59 vCPU-hours."]}}